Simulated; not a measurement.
{"formula": "AlSiSe3", "space_group": "P-31m", "property": "Seebeck coefficient against doping and temperature", "of": {"carriers": "holes"}, "method": {"name": "Boltzmann equation at a constant relaxation time, on HSE06's bands with spin–orbit coupling, as our own script fitted them to its levels and r²SCAN's", "program": "The DFT code and BoltzTraP2 26.3.1", "known_error": "In our only tests with gaps over 1 eV in r²SCAN, on three oxides and TiCoSb, whose gaps reach 2.2 eV, it fell short of all 14 measured coefficients, typically by a third."}, "notes": ["BoltzTraP2 interpolated the bands from 263 k-points that symmetry leaves distinct, and misses further points near the edges by about 2 meV.", "Each mass is that of one parabolic band with as many holes and the same conductivity or Seebeck coefficient.", "The values without an axis are for grains of all orientations side by side.", "While one sign of carrier conducts, the coefficient depends on how the relaxation time changes with energy, and not on its length. The second set of values has scattering in proportion to the density of states, which in doped crystals missed measurements by more, nearly always falling short, and sometimes had the wrong sign.", "The highest power factor is sought among the dopings of 10¹⁷ to 10²¹ per cm³ that give the coefficient the carriers' own sign, and leave the Fermi level within 0.5 eV of the gap.", "Doping only moves the Fermi level in the static crystal's bands, which is crude at 10²¹ per cm³. Phonon drag and polarons are left out, and whether the crystal can be so doped or so heated isn't calculated.", "The remaining notes are on the crystal's structure and ground state.", "The gap in r²SCAN+rVV10 is typically 20 to 30% too narrow, by our tests."], "values": {"net_doping_per_cm3": [1e+18, 1e+19, 1e+20, 1e+21], "seebeck_coefficient_microvolt_per_K": {"300 K": [673, 475, 277, 86], "600 K": [727, 528, 330, 130], "900 K": [756, 557, 359, 159]}, "seebeck_coefficient_with_scattering_by_density_of_states_microvolt_per_K": {"300 K": [668, 470, 275, 92], "600 K": [726, 527, 329, 125], "900 K": [746, 548, 348, 143]}, "seebeck_coefficient_by_axis_microvolt_per_K": {"a": {"300 K": [676, 478, 281, 94], "600 K": [736, 538, 340, 142], "900 K": [769, 571, 372, 174]}, "c": {"300 K": [671, 473, 274, 77], "600 K": [718, 519, 320, 118], "900 K": [742, 544, 345, 142]}}, "conductivity_over_relaxation_time_1e18_per_ohm_m_s": {"300 K": [0.024, 0.24, 2.4, 22], "600 K": [0.022, 0.22, 2.2, 21], "900 K": [0.02, 0.2, 2.0, 19]}, "conductivity_over_relaxation_time_by_axis_1e18_per_ohm_m_s": {"a": {"300 K": [0.016, 0.16, 1.6, 16], "600 K": [0.016, 0.16, 1.6, 16], "900 K": [0.015, 0.15, 1.5, 15]}, "c": {"300 K": [0.039, 0.39, 3.9, 35], "600 K": [0.034, 0.34, 3.4, 31], "900 K": [0.03, 0.3, 2.9, 26]}}, "fermi_level_below_the_valence_band_top_eV": {"300 K": [-0.15, -0.09, -0.02, 0.07], "600 K": [-0.34, -0.22, -0.09, 0.06], "900 K": [-0.54, -0.36, -0.18, 0.03]}, "conductivity_mass_in_electron_masses": {"300 K": [1.2, 1.2, 1.2, 1.3], "600 K": [1.3, 1.3, 1.3, 1.3], "900 K": [1.4, 1.4, 1.4, 1.5]}, "seebeck_mass_in_electron_masses": {"300 K": [4.0, 4.0, 3.9, 3.0], "600 K": [3.0, 3.0, 3.0, 2.5], "900 K": [2.5, 2.5, 2.5, 2.2]}, "highest_power_factor_over_relaxation_time_1e10_W_per_m_K2_s": {"300 K": 24, "600 K": 39, "900 K": 48}, "doping_at_that_power_factor_per_cm3": {"300 K": 3e+20, "600 K": 6e+20, "900 K": 7e+20}, "seebeck_coefficient_at_that_power_factor_microvolt_per_K": {"300 K": 173, "600 K": 180, "900 K": 186}, "gap_of_these_bands_eV": 2.51}, "structure": {"cell": {"a": 6.278, "c": 6.681}, "sites": [["Al", "2c", "1/3", "2/3", 0], ["Si", "2e", 0, 0, 0.1672], ["Se", "6k", 0.3541, 0, 0.2447]], "relaxed_in": "r²SCAN+rVV10", "starting_structure": "a calculated one, made by putting other elements into a structure from the Materials Project or the Crystallography Open Database and relaxing it with the learned potential PET-OMat"}, "ground_state": {"method": "r²SCAN+rVV10", "program": "dft", "energy_above_hull_meV_per_atom": 1, "magnetic_order": "none"}, "notes_on_the_results": {"notes": ["The bands are r²SCAN's, corrected by a fit to HSE06's own levels at 37 k-points. Near the edges the fit misses a point that is left out of it by about 3 meV, on average.", "The bands have a gap of 2.51 eV, against a gap of 2.14 eV in r²SCAN with spin–orbit coupling.", "Within 0.3 eV of their top, the valence bands have maxima at a point near k = (0.26, 0.22, 0.13) (6 valleys), at a point near k = (0.33, 0.33, 0.05) (2 valleys, 0.28 eV lower) and at A (one valley, 0.30 eV lower). Here k is in the reciprocal axes of the conventional cell. Valleys with a barrier of under 15 meV between them count as one."]}, "run_times": {"this_property": ["r²SCAN single point, 2 runs (10 atoms): 6 s (4×4×4 k-mesh) and 8 s (192 k-points) on 4 vCPUs.", "r²SCAN single point with band energies, 3 runs (10 atoms, 4×4×4 k-mesh): from 7 s (bands at 36 k-points) to 23 s (bands at 54 k-points) on 4 vCPUs, summing to 46 s.", "r²SCAN+SOC single point with band energies, 7 runs (10 atoms, 4×4×4 k-mesh): from 7 s (bands at 4 k-points) to 34 s (bands at 113 k-points) on 16 vCPUs (AMD EPYC), summing to 1.9 min.", "Gaussian-process model of a hybrid's correction to the bands, 3 runs: 1 to 2 s each on 4 vCPUs (AMD EPYC), summing to 4 s.", "HSE06+SOC single point with band energies, 2 runs (10 atoms, 3×3×3 k-mesh, light settings): 74 s (bands at 12 k-points) and 2.6 min (bands at 18 k-points) on 16 vCPUs (AMD EPYC).", "BoltzTraP2, band interpolation and Boltzmann transport (10 atoms, 9 bands, 263 irreducible k-points): 5 s on 4 vCPUs (AMD EPYC).", "BoltzTraP2, band interpolation and search for valleys (10 atoms, 9 bands, 263 irreducible k-points): 3 s on 4 vCPUs (AMD EPYC).", "Together these used 98 vCPU-minutes."]}}